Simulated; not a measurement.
{"formula": "KNa2ScBr6", "space_group": "R3", "property": "electric field gradients and quadrupole couplings", "method": {"name": "r²SCAN+rVV10", "program": "dft", "known_error": "In our tests on 74 crystals, 83 quadrupole couplings of various elements lay typically 10% from the measured ones, and within 25% four times in five, though small ones can be far off."}, "notes": ["The gradients are for atoms at rest. Vzz is the tensor's principal value of largest size. A coupling is the size of eQVzz/h, for the isotope's tabulated quadrupole moment Q (Stone, IAEA, INDC(NDS)-0833, 2021). A site's number counts its element's sites in the structure's order.", "The remaining notes are on the crystal's structure and ground state.", "The gap of a halide in r²SCAN+rVV10 is typically 25 to 35% too narrow, by our tests."], "values": {"sites": {"K": {"Vzz_1e21_V_per_m2": 0.51, "asymmetry": 0.0, "isotope": "39K", "quadrupole_coupling_size_MHz": 0.75, "highest_NQR_line_MHz": 0.375}, "Na1": {"Vzz_1e21_V_per_m2": 0.25, "asymmetry": 0.0, "isotope": "23Na", "quadrupole_coupling_size_MHz": 0.637, "highest_NQR_line_MHz": 0.319}, "Na2": {"Vzz_1e21_V_per_m2": -0.064, "asymmetry": 0.0, "isotope": "23Na", "quadrupole_coupling_size_MHz": 0.161, "highest_NQR_line_MHz": 0.08}, "Sc": {"Vzz_1e21_V_per_m2": -0.23, "asymmetry": 0.0, "isotope": "45Sc", "quadrupole_coupling_size_MHz": 1.2, "highest_NQR_line_MHz": 0.258}, "Br1": {"Vzz_1e21_V_per_m2": 12.9, "asymmetry": 0.49, "Vzz_axis": "towards a neighbouring Sc", "isotope": "79Br", "quadrupole_coupling_size_MHz": 96.5, "highest_NQR_line_MHz": 50.2}, "Br2": {"Vzz_1e21_V_per_m2": 11.4, "asymmetry": 0.51, "Vzz_axis": "towards a neighbouring Sc", "isotope": "79Br", "quadrupole_coupling_size_MHz": 84.8, "highest_NQR_line_MHz": 44.2}}}, "structure": {"cell": {"a": 7.304, "c": 19.949}, "sites": [["K", "3a", 0, 0, 0], ["Na", "3a", 0, 0, 0.1911], ["Na", "3a", 0, 0, 0.7066], ["Sc", "3a", 0, 0, 0.5154], ["Br", "9b", 0.0327, 0.3583, 0.1087], ["Br", "9b", 0.0657, 0.702, 0.2645]], "relaxed_in": "r²SCAN+rVV10", "starting_structure": "a calculated one from the Alexandria database"}, "ground_state": {"method": "r²SCAN+rVV10", "program": "dft", "energy_above_hull_meV_per_atom": 35, "magnetic_order": "none"}, "notes_on_the_results": {"notes": ["By Löwdin's projections, Br1's p orbital along the axis of Vzz holds 1.79 electrons, and the two across it 1.91 each on average; Br2's p orbital along the axis of Vzz holds 1.79 electrons, and the two across it 1.91 each on average. These counts move charge from anions to cations, so they compare only between sites with like neighbours, and to about 0.03 electron. In our tests an imbalance of under 0.2 electron followed the gradient poorly."]}, "run_times": {"this_property": ["r²SCAN+rVV10 single point with electric field gradients (10 atoms, 5×5×5 k-mesh): 40 s on 4 vCPUs (Intel Xeon).", "r²SCAN+rVV10 single point (10 atoms, 5×5×5 k-mesh): 50 s on 4 vCPUs (Intel Xeon).", "Together these used 6.0 vCPU-minutes."]}}